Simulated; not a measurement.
{"formula": "CeSc3(BO3)4", "space_group": "R32", "property": "orbital make-up of the electronic states", "method": {"name": "r²SCAN+U (U = 1 eV on Ce), with Löwdin's projections of the states", "program": "dft", "known_error": "We haven't tested it with a U on an f shell, and without a U another choice of orbitals often changes a share by 10 to 60% of itself, and typically moves a centre by 0.1 eV, or by 0.3 for an early metal's d and 0.7 for a metal's p."}, "notes": ["The DFT code projects the states on free atoms' orbitals, made orthogonal by Löwdin's method, and our own script averages over energy, so counts and shares are approximate.", "A shell's centre is the mean energy of the middle 80% of its filled states, over all its element's atoms, and its marks are the means around their 10% and 90% points. Its count includes its share of the bonds, so a formally empty shell has one too.", "What a shell has below the lowest energy that is counted, as in the 2s bands of N, O and F, is left out, so its count can be short.", "Energies are from the valence-band top, and states are counted down to −12 eV. A shell may have gaps between its marks, so its centre is a mean and needn't be a level. Weight in a distant band can pull a mark far out, and the centre too.", "The U lowers the filled states of the shell that it acts on and raises the empty ones, so these figures depend on its size.", "The shares of the highest filled and the lowest empty state are means over any states that are degenerate with them. Those within 0.3 eV can differ, since a flatter band nearby can outweigh that state.", "Most metals' empty p shells aren't projected on, so their neighbours' counts and shares take in part of that weight.", "The d shells of Ce and Sc are wide enough to take in part of the neighbours' states, so their weight in the filled states can be too high.", "These states are calculated without spin–orbit coupling, which would split Ce 4f.", "The remaining notes are on the crystal's structure and ground state.", "In our tests on UO₂, CeO₂ and CeF₃, the gap in r²SCAN+U was about 1 to 3 eV too narrow (against the measured gaps in Chen and Kaltsoyannis, J. Phys. Chem. C 126, 11426, 2022; Lukens et al., Chemical Science, 2023; and Itoh et al., Journal of Luminescence, 2009).", "r²SCAN+U can choose the wrong magnetic order, or give one to a crystal that really has none."], "caution": "The crystal's structure or ground state is in some doubt; see the notes after the results.", "values": {"filled_shells": {"Ce 5d": {"electrons_per_atom": 1.0, "centre_eV": -4.96, "lower_mark_eV": -7.3, "upper_mark_eV": -3.1}, "Ce 4f": {"electrons_per_atom": 1.2, "centre_eV": -0.23, "lower_mark_eV": -3.2, "upper_mark_eV": 0.0}, "Sc 3d": {"electrons_per_atom": 1.1, "centre_eV": -5.1, "lower_mark_eV": -7.6, "upper_mark_eV": -3.0}, "B 2p": {"electrons_per_atom": 1.0, "centre_eV": -6.35, "lower_mark_eV": -7.1, "upper_mark_eV": -5.0}, "O 2p": {"electrons_per_atom": 4.9, "centre_eV": -4.65, "lower_mark_eV": -7.5, "upper_mark_eV": -2.6}}, "shares_within_0.3_eV_of_the_valence_band_top_percent": {"Ce 4f": 98, "O 2p": 1}, "shares_within_0.3_eV_of_the_conduction_band_bottom_percent": {"Ce 4f": 97, "O 2p": 1, "Ce 5d": 1}, "shares_of_the_highest_filled_state_percent": {"Ce 4f": 99, "O 2p": 1}, "shares_of_the_lowest_empty_state_percent": {"Ce 4f": 97, "B 2p": 1, "O 2p": 1}, "other_spins_edge_below_the_valence_band_top_eV": 1.84, "other_spins_edge_above_the_conduction_band_bottom_eV": 0.82, "top_and_bottom_have_opposite_spins": false}, "structure": {"cell": {"a": 9.818, "c": 7.959}, "sites": [["Ce", "3a", 0, 0, 0], ["Sc", "9d", 0.4515, 0, 0], ["B", "3b", 0, 0, 0.5], ["B", "9e", 0.5503, 0, 0.5], ["O", "9e", 0.1404, 0, 0.5], ["O", "9e", 0.4101, 0, 0.5], ["O", "18f", 0.0206, 0.8082, 0.1812]], "relaxed_in": "r²SCAN+U (U = 1 eV on Ce)", "starting_structure": "a measured one from the Crystallography Open Database"}, "ground_state": {"method": "r²SCAN+U", "program": "dft", "energy_above_hull_meV_per_atom": 0, "magnetic_order": "ferromagnetic", "kind_of_order_is_decided_in_this_method": false}, "notes_on_the_results": {"notes": ["The remaining notes are on the crystal's structure and ground state.", "Learned potentials relaxed some other structures of this formula and put them higher, and DFT didn't calculate them, so one may still be lower.", "The magnetic order is undecided, since the lowest states are too close to rank with confidence.", "The electrons with a U may settle in several states, and this is the lowest that a search found in this cell."]}, "run_times": {"this_property": ["r²SCAN+U single point with density of states (20 atoms, 5×5×5 k-mesh, 10×10×10 k-mesh for the density of states, spin-polarised): 63 s on 16 vCPUs (AMD EPYC)."]}}